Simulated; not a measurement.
{"material": "amorphous Ta₀.₉Sm₀.₁O₂.₄ on monolayer WS₂", "family": "amorphous insulators on monolayer channels", "design": {"channel": "WS2", "host": "Ta", "guest": "Sm", "share": 0.1, "nitrogen": 0}, "what": "one cell of amorphous Ta₀.₉Sm₀.₁O₂.₄", "formula": "Sm3Ta27O72", "method": "Quenched from the melt with the learned potential PET-MAD, which also gave the vibrations, and relaxed with its cell in r²SCAN (our DFT code). The gap with vibrations is from one snapshot, so its difference from the gap at rest is noisy. A gap is at Γ. It passes over one filled level for every 20 anions, and up to as many empty ones that are spread over fewer than ten atoms. The optical permittivity is from r²SCAN in VASP.", "check_against_measurements": {"summary": "This method failed its check, against 20 barriers for holes by photoemission on MoS₂ and WS₂ of one or more layers. A change of insulator was 1.31 eV off (root mean square), where 0.5 was allowed and predicting no change gives 1.28. The values were 1.0 eV off, and the worst, one each of TiO₂ and ZnO, 2.5 eV. Three changes of channel on silica were 0.95 eV off, against 0.57. Six conduction edges by internal photoemission were from 0.4 eV too low to 1.4 eV too high. These figures are from before hydrogen was tethered to the anions in the melt. The channel's gap, which the barrier for electrons subtracts, is unchecked, as are the density, the permittivity and the bonds.", "properties": {}}, "known_limit": "Where our DFT code holds a lanthanide's 4f shell in the core, it uses pslibrary's PAW files with an added f projector. That projector was set by agreement with VASP, so a repeat in VASP isn't wholly independent.", "caveats": ["The learned potential treated Sm as Y. DFT has Sm with its 4f shell in the core, so the edges leave out any 4f levels.", "By our own rule, a cell is partly crystallised if its cations' strongest Bragg peak is over half a perfect crystal's. Glassy ones have 0.15 to 0.4 of it, and some lie between.", "The hybrid's gaps of these glasses can miss those of real films by about 2 eV either way. Silica's is 9.9 eV against a measured 8.9 (Afanas'ev and Stesmans, 2000)."], "quench_ps": 13.8, "partly_crystallised": false, "density_g_cm3": 6.659, "optical_permittivity_zz": 3.829, "gap_ev": {"r2scan": 4.079, "hse06": 5.141, "dielectric_dependent_pbe0": 6.01, "dielectric_dependent_pbe0_with_vibrations": 5.758}, "cations": {"Sm": {"anions_around": 6.667, "median_bond_angstrom": 2.344}, "Ta": {"anions_around": 5.481, "median_bond_angstrom": 1.945}}, "largest_force_left_ev_angstrom": 0.032, "structure_from_learned_potential": {"lattice_angstrom": [[11.695, 0.0, 0.0], [0.0, 11.695, 0.0], [0.0, 0.0, 11.695]], "sites_fractional": [["Sm", 0.1588, 0.6878, 0.8916], ["Ta", 0.113, 0.9111, 0.4461], ["O", 0.148, 0.266, 0.6143], ["O", 0.8041, 0.0534, 0.5078], ["Ta", 0.4331, 0.0723, 0.4364], ["O", 0.9622, 0.0576, 0.9767], ["O", 0.3428, 0.687, 0.9491], ["Ta", 0.6899, 0.1269, 0.5863], ["O", 0.6895, 0.512, 0.0407], ["O", 0.5026, 0.5931, 0.642], ["Sm", 0.8703, 0.5721, 0.4048], ["O", 0.6445, 0.8032, 0.2647], ["O", 0.9552, 0.2272, 0.4391], ["O", 0.296, 0.7264, 0.1794], ["Ta", 0.0787, 0.5017, 0.1422], ["Ta", 0.8685, 0.1053, 0.3492], ["O", 0.5982, 0.7975, 0.566], ["O", 0.9107, 0.3289, 0.6712], ["O", 0.9618, 0.8788, 0.1615], ["O", 0.2443, 0.8, 0.5203], ["Ta", 0.6487, 0.328, 0.3821], ["O", 0.3492, 0.1647, 0.5439], ["O", 0.7319, 0.5002, 0.6238], ["O", 0.3699, 0.9871, 0.9075], ["O", 0.6718, 0.6422, 0.4441], ["O", 0.5225, 0.3204, 0.9756], ["O", 0.6096, 0.9412, 0.87], ["O", 0.1553, 0.1183, 0.9995], ["Ta", 0.3098, 0.1379, 0.9401], ["O", 0.8589, 0.7196, 0.2931], ["Ta", 0.8213, 0.4079, 0.0026], ["Ta", 0.6732, 0.658, 0.6113], ["O", 0.0818, 0.677, 0.0906], ["Ta", 0.6828, 0.8032, 0.9051], ["Ta", 0.3239, 0.5957, 0.092], ["O", 0.1083, 0.8621, 0.9761], ["O", 0.5857, 0.3414, 0.7397], ["O", 0.1813, 0.854, 0.7716], ["O", 0.4919, 0.9249, 0.4165], ["Ta", 0.1064, 0.8217, 0.1527], ["Ta", 0.9373, 0.7985, 0.698], ["O", 0.4417, 0.6873, 0.3804], ["O", 0.2614, 0.0024, 0.38], ["O", 0.1227, 0.7974, 0.3214], ["Ta", 0.0234, 0.1925, 0.0845], ["O", 0.4613, 0.5181, 0.1147], ["O", 0.3654, 0.376, 0.683], ["O", 0.5489, 0.723, 0.955], ["O", 0.5688, 0.1564, 0.4643], ["O", 0.0028, 0.473, 0.5032], ["Ta", 0.4199, 0.4732, 0.5682], ["O", 0.9245, 0.1509, 0.2012], ["Ta", 0.0089, 0.3258, 0.5507], ["Ta", 0.4473, 0.3415, 0.827], ["O", 0.4479, 0.8233, 0.754], ["O", 0.9261, 0.2789, 0.9902], ["Ta", 0.2698, 0.0749, 0.2236], ["O", 0.7942, 0.9736, 0.2863], ["O", 0.7546, 0.4372, 0.3581], ["Ta", 0.294, 0.8178, 0.6735], ["O", 0.576, 0.0318, 0.6546], ["O", 0.437, 0.159, 0.8064], ["O", 0.7412, 0.202, 0.3314], ["O", 0.7466, 0.1842, 0.7232], ["O", 0.0149, 0.8356, 0.5524], ["O", 0.2319, 0.5245, 0.2191], ["O", 0.1364, 0.0278, 0.5705], ["Ta", 0.4628, 0.6621, 0.8269], ["O", 0.6362, 0.6872, 0.7771], ["Ta", 0.0719, 0.9928, 0.8874], ["O", 0.5588, 0.3452, 0.2476], ["O", 0.7272, 0.3124, 0.0943], ["O", 0.201, 0.5282, 0.0035], ["O", 0.19, 0.0953, 0.8006], ["O", 0.9797, 0.9483, 0.7646], ["O", 0.8146, 0.8101, 0.8102], ["O", 0.7558, 0.8116, 0.0482], ["O", 0.3569, 0.1362, 0.0909], ["O", 0.0058, 0.5302, 0.2766], ["O", 0.3057, 0.2963, 0.9027], ["Ta", 0.2278, 0.1266, 0.6424], ["Ta", 0.567, 0.7742, 0.4036], ["Sm", 0.2606, 0.6583, 0.361], ["O", 0.4551, 0.5042, 0.8567], ["O", 0.0843, 0.3415, 0.1225], ["O", 0.2971, 0.5237, 0.4888], ["O", 0.1448, 0.1624, 0.222], ["O", 0.0199, 0.6868, 0.764], ["O", 0.7881, 0.4169, 0.8466], ["O", 0.3055, 0.6659, 0.7374], ["Ta", 0.5845, 0.4023, 0.097], ["Ta", 0.7984, 0.8333, 0.2083], ["O", 0.5206, 0.3995, 0.4716], ["O", 0.9382, 0.5066, 0.0472], ["Ta", 0.7446, 0.3565, 0.702], ["O", 0.4117, 0.137, 0.2968], ["Ta", 0.478, 0.9929, 0.7815], ["O", 0.3467, 0.9829, 0.6643], ["O", 0.2211, 0.9409, 0.1531], ["O", 0.8278, 0.7115, 0.6053], ["O", 0.7143, 0.2892, 0.5421], ["O", 0.0087, 0.0028, 0.3758]]}, "structure_after_r2scan": {"lattice_angstrom": [[11.89, -0.042, 0.113], [-0.042, 11.646, 0.046], [0.113, 0.046, 11.687]], "sites_fractional": [["Sm", 0.1551, 0.6846, 0.8965], ["Ta", 0.1094, 0.9117, 0.4452], ["O", 0.1488, 0.2649, 0.6138], ["O", 0.7999, 0.0524, 0.5064], ["Ta", 0.4403, 0.0763, 0.4378], ["O", 0.9614, 0.0636, 0.9748], ["O", 0.3416, 0.6795, 0.95], ["Ta", 0.6877, 0.1296, 0.583], ["O", 0.698, 0.5131, 0.0366], ["O", 0.5045, 0.5964, 0.6451], ["Sm", 0.8742, 0.5806, 0.4136], ["O", 0.6327, 0.8037, 0.2721], ["O", 0.9595, 0.2231, 0.4345], ["O", 0.339, 0.7079, 0.1926], ["Ta", 0.0834, 0.5028, 0.1472], ["Ta", 0.8682, 0.104, 0.3497], ["O", 0.6117, 0.8048, 0.5709], ["O", 0.9099, 0.3184, 0.6642], ["O", 0.9431, 0.8824, 0.1556], ["O", 0.2337, 0.7992, 0.5225], ["Ta", 0.6531, 0.3328, 0.3801], ["O", 0.3466, 0.1665, 0.5359], ["O", 0.7357, 0.5004, 0.6285], ["O", 0.3669, 0.9853, 0.9016], ["O", 0.6644, 0.6397, 0.4523], ["O", 0.5331, 0.3155, 0.972], ["O", 0.605, 0.9472, 0.8594], ["O", 0.1536, 0.1218, 0.9961], ["Ta", 0.3081, 0.1366, 0.9371], ["O", 0.8441, 0.7206, 0.2858], ["Ta", 0.8322, 0.412, 0.0006], ["Ta", 0.6753, 0.6588, 0.6163], ["O", 0.0971, 0.6846, 0.1014], ["Ta", 0.674, 0.8092, 0.9027], ["Ta", 0.3328, 0.5868, 0.0955], ["O", 0.0979, 0.8676, 0.9773], ["O", 0.5952, 0.3401, 0.747], ["O", 0.1815, 0.8542, 0.7729], ["O", 0.4847, 0.9232, 0.4265], ["Ta", 0.0873, 0.8324, 0.1537], ["Ta", 0.9327, 0.7986, 0.6991], ["O", 0.4383, 0.6826, 0.4166], ["O", 0.251, 0.9945, 0.3773], ["O", 0.1162, 0.7995, 0.318], ["Ta", 0.0261, 0.1942, 0.086], ["O", 0.4662, 0.5048, 0.106], ["O", 0.3814, 0.3761, 0.6804], ["O", 0.5399, 0.7323, 0.9525], ["O", 0.5721, 0.1629, 0.453], ["O", 0.0088, 0.4681, 0.5015], ["Ta", 0.4247, 0.4791, 0.564], ["O", 0.9264, 0.1446, 0.1992], ["Ta", 0.0128, 0.3199, 0.5467], ["Ta", 0.4538, 0.3411, 0.8277], ["O", 0.4446, 0.8247, 0.7469], ["O", 0.9396, 0.2868, 0.9893], ["Ta", 0.2685, 0.0663, 0.2236], ["O", 0.786, 0.9758, 0.288], ["O", 0.7571, 0.444, 0.3574], ["Ta", 0.2904, 0.8176, 0.6713], ["O", 0.5627, 0.0409, 0.6417], ["O", 0.4335, 0.1598, 0.8019], ["O", 0.7504, 0.2092, 0.3328], ["O", 0.744, 0.1787, 0.7204], ["O", 0.0109, 0.8345, 0.5534], ["O", 0.2368, 0.5158, 0.219], ["O", 0.1339, 0.0292, 0.5686], ["Ta", 0.459, 0.6633, 0.8251], ["O", 0.6312, 0.6868, 0.7807], ["Ta", 0.068, 0.9973, 0.8851], ["O", 0.57, 0.3434, 0.243], ["O", 0.7378, 0.3119, 0.088], ["O", 0.1971, 0.5252, 0.0108], ["O", 0.1907, 0.0965, 0.7983], ["O", 0.9799, 0.9476, 0.764], ["O", 0.8057, 0.8117, 0.806], ["O", 0.7402, 0.8204, 0.0474], ["O", 0.3538, 0.1263, 0.0865], ["O", 0.0193, 0.5505, 0.2829], ["O", 0.314, 0.2979, 0.9089], ["Ta", 0.2277, 0.1257, 0.6382], ["Ta", 0.5624, 0.7737, 0.4164], ["Sm", 0.2571, 0.653, 0.3634], ["O", 0.4574, 0.5038, 0.8562], ["O", 0.075, 0.3418, 0.1428], ["O", 0.2948, 0.5134, 0.4938], ["O", 0.1469, 0.1547, 0.2178], ["O", 0.0122, 0.6881, 0.7671], ["O", 0.8014, 0.4147, 0.8442], ["O", 0.3062, 0.6655, 0.7365], ["Ta", 0.5949, 0.3991, 0.0907], ["Ta", 0.7819, 0.8369, 0.2078], ["O", 0.5252, 0.406, 0.4667], ["O", 0.9464, 0.5117, 0.051], ["Ta", 0.7499, 0.3546, 0.7028], ["O", 0.409, 0.1273, 0.2949], ["Ta", 0.4737, 0.993, 0.7755], ["O", 0.3424, 0.9834, 0.66], ["O", 0.2174, 0.9323, 0.1523], ["O", 0.8302, 0.7069, 0.6025], ["O", 0.7114, 0.2923, 0.5427], ["O", 0.0028, 0.9997, 0.3763]]}, "run_times": ["r²SCAN and HSE06 on the channel in our DFT code, 2 runs (3 to 12 atoms): 22 to 28 s each on 16 vCPUs (AMD EPYC, Intel Xeon).", "melt, quench and vibrations of the glass with PET-MAD, 6 runs (102 atoms): 1,715 to 2,418 s each on 4 vCPUs (AMD EPYC).", "r²SCAN relaxation of the glass in our DFT code, 6 runs (102 atoms): 250 to 516 s each on 16 vCPUs (AMD EPYC, Intel Xeon).", "levels of the glass in our DFT code, once with HSE06 and twice with dielectric-dependent PBE0, 6 runs (102 atoms): 305 to 469 s each on 16 vCPUs (AMD EPYC, Intel Xeon).", "melt and quench of the film with PET-MAD, 16 runs (114 atoms): 1,420 to 2,032 s each on 4 vCPUs (AMD EPYC).", "relaxation of the sheet on the film with PET-MAD and D3, 16 runs (150 atoms): 316 to 597 s each on 4 vCPUs (AMD EPYC).", "r²SCAN+rVV10 relaxation of the stack in our DFT code, 16 runs (150 atoms): 61 to 243 s each on 16 vCPUs (AMD EPYC, Intel Xeon)."]}